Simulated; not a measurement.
{"reaction": "ZnH(iPr) → ZnH2 + propene", "what": "β-Hydride elimination from iPr in hydrido(isopropyl)zinc, in the gas", "ligands": {"iPr": "isopropyl"}, "about": "Each species is calculated as one uncharged molecule in vacuum, in its lowest form found, whatever its form in a real solid, liquid or vapour. Molecules are chosen to fill series, and some have never been made.", "series": ["β-Hydride elimination from iPr in MH(iPr), in the gas", "β-Hydride elimination from X in ZnHX, in the gas", "β-Hydride elimination from iPr in Zn(iPr)Z, in the gas"], "method": {"program": "The DFT code, in Gaussian basis sets, with all electrons and scalar relativity (X2C).", "structures": "Shapes, conformers and spins were searched with the learned potential OrbMol-v2. The lowest few of each spin were then relaxed in PBE0-D3(BJ), which also gave the harmonic vibrations. That used x2c-TZVPPall on C and H, and the energies' basis on other atoms.", "energies": "Single points on those structures, each with a search for lower electronic states, in x2c-TZVPPall (quadruple zeta from K on) with added diffuse functions, and with no counterpoise correction. Open shells are unrestricted, and so is a singlet where that lowers it. Each species has the spin that is lowest in ωB97M-V, which is the main method. ωB97M(2) is a double hybrid.", "CCSD(T)": "On restricted Hartree–Fock orbitals, in x2c-TZVPPall, plus MP2's change on going to x2c-QZVPPall with added diffuse functions. Hf to Hg instead have cc-pwCVTZ-PP and cc-pwCVQZ-PP, with core potentials. The valence is correlated, with any shells just under it, and the rest is frozen. It isn't extrapolated to a complete basis.", "thermal_terms": "An ideal gas at 1 bar, of rigid rotors with PBE0-D3(BJ)'s unscaled harmonic vibrations. The entropy of modes under about 100 cm⁻¹ is damped by Grimme's formula. Only one conformer counts, so entropies and free energies of floppy molecules are rough. All the methods share these terms, and the spin–orbit shift.", "charges_and_bond_orders": "Intrinsic charges and spin populations come from the DFT code's own form of intrinsic atomic orbitals, and bond orders are Wiberg–Mayer indices in similar orbitals.", "spin_orbit_coupling": "Only degenerate radicals' first-order lowering is counted, from their PBE0 orbitals, or for a free atom from the DFT code's built-in PBE atom."}, "check_against_measurements": "This kind of step is unchecked, as the check had no such case. On 16 measured enthalpies of reductive elimination (of H2, CH4, SiH4 or a halogen, mostly from groups 13 and 14), ωB97M-V is off by a mean of 11 kJ/mol (3.7%), and passes the marks that were set beforehand.", "check_of_the_search": "Of 139 random reactions that were searched again, with 2.5 times the effort and other random starts, 0 of 263 species and 2 of 32 saddles came out over 4 kJ/mol lower. The largest fall in a barrier was 41 kJ/mol (13%). The reaction enthalpies moved by a mean of 0.1 kJ/mol (0.04%). That leaves out 1 whose repeat hadn't ended.", "products_less_reactants": {"enthalpy_at_298_K_kJ_per_mol": {"ωB97M-V": 80.0, "PBE0-D3(BJ)": 93.9, "r²SCAN-D4": 86.9, "ωB97M(2)": 86.3, "CCSD(T)": 91.1}, "agreement": "The 5 values agree on its sign. They span 14 kJ/mol, or 17% of ωB97M-V's.", "its_parts_kJ_per_mol": {"ωB97M-V electronic energy": 95.5, "spin–orbit shift": 0.0, "PBE0-D3(BJ) zero-point energy": -19.0, "heating to 298 K": 3.5}, "PBE0-D3(BJ)_entropy_at_298_K_J_per_mol_K": 138, "ωB97M-V_Gibbs_energy_at_1_bar_kJ_per_mol": {"298 K": 39, "500 K": 11, "700 K": -17}, "D3(BJ)_dispersion's_part_of_PBE0's_value_kJ_per_mol": 7.4}, "barrier": {"path": "One step, in the reactant's spin, in which a hydrogen moves from the ligand's β carbon to the centre, through a four-membered ring. No other mechanism was searched, and one may be faster.", "search": "It's the lowest found in 16 tries with the learned potential OrbMol-v2, refined in PBE0-D3(BJ). It was followed downhill to both sides in PBE0-D3(BJ) too.", "check_against_measurements": "This reaction counts as unchecked, as the check had too few cases like it. A check on 9 measured activation energies (of β-hydride elimination from alkyls of B, Al and Ga, and of the decay of SiH4, Si2H6 and GeH4) missed its marks, as only 5 gave a saddle in PBE0. With ωB97M-V added for such saddles, 9 of the same cases give one, and ωB97M-V is off by a mean of 10 kJ/mol (6.3%), and most on Si2H6, whose saddle lies under its products. Its changes between like molecules are 83% off, and too few are clear for a verdict.", "from_the_separate_reactants_to_the_saddle_without_tunnelling": {"enthalpy_at_298_K_kJ_per_mol": {"ωB97M-V": 183.9, "PBE0-D3(BJ)": 179.1, "r²SCAN-D4": 165.0, "ωB97M(2)": 185.8, "CCSD(T)": 181.8}, "agreement": "The 5 values agree on its sign. They span 21 kJ/mol, or 11% of ωB97M-V's.", "its_parts_kJ_per_mol": {"ωB97M-V electronic energy": 198.9, "spin–orbit shift": 0.0, "PBE0-D3(BJ) zero-point energy": -14.4, "heating to 298 K": -0.6}, "PBE0-D3(BJ)_entropy_at_298_K_J_per_mol_K": 0, "ωB97M-V_Gibbs_energy_at_1_bar_kJ_per_mol": {"298 K": 184, "500 K": 184, "700 K": 184}, "D3(BJ)_dispersion's_part_of_PBE0's_value_kJ_per_mol": -0.3}, "saddle_in_PBE0-D3(BJ)": {"imaginary_wavenumber_cm⁻¹": 889, "breaking": [{"bond": "C–H", "length_Å": 1.648, "order": 0.45}, {"bond": "Zn–C", "length_Å": 2.088, "order": 0.2}], "forming": [{"bond": "Zn–H", "length_Å": 1.665, "order": 0.15}], "moving_hydrogen's_intrinsic_charge_e": -0.38, "centre's_intrinsic_charge_e": 1.26, "atoms_Å": "Zn 0.000 0.000 0.000; H -0.517 0.735 -1.211; C 0.425 1.306 2.689; C -0.147 0.050 2.082; C 0.701 -1.038 1.742; H 0.598 1.198 3.767; H -0.237 2.162 2.550; H 1.387 1.571 2.241; H -1.167 -0.204 2.350; H 1.085 -1.254 0.154; H 1.764 -0.972 1.954; H 0.317 -2.050 1.788"}}, "rates": {"method": "Transition-state theory for this one path, with no tunnelling or recrossing. It's capped where the step or its reverse would outrun the collisions of hard spheres 5 Å across. It's the forward rate alone, in the high-pressure limit, so a small molecule at a reactor's pressure can be far slower, and a surface far faster. The rates aren't checked against measurements, and an error of 10 kJ/mol changes one 8-fold at 300 °C. The methods share their entropies, whose error can be tenfold too, and isn't in the spread.", "200 °C": {"log10_of_the_rate_per_s": {"ωB97M-V": -7.3, "PBE0-D3(BJ)": -6.8, "r²SCAN-D4": -5.2, "ωB97M(2)": -7.5, "CCSD(T)": -7.1}, "spread_across_methods_in_powers_of_ten": 2.3, "in_ωB97M-V": {"set_by": "the saddle", "ΔH_kJ_per_mol": 184, "log10_of_the_prefactor_of_exp(−ΔH/RT)_per_s": 13.0}}, "300 °C": {"log10_of_the_rate_per_s": {"ωB97M-V": -3.7, "PBE0-D3(BJ)": -3.2, "r²SCAN-D4": -2.0, "ωB97M(2)": -3.8, "CCSD(T)": -3.5}, "spread_across_methods_in_powers_of_ten": 1.9, "in_ωB97M-V": {"set_by": "the saddle", "ΔH_kJ_per_mol": 184, "log10_of_the_prefactor_of_exp(−ΔH/RT)_per_s": 13.1}}, "400 °C": {"log10_of_the_rate_per_s": {"ωB97M-V": -1.1, "PBE0-D3(BJ)": -0.8, "r²SCAN-D4": 0.3, "ωB97M(2)": -1.3, "CCSD(T)": -1.0}, "spread_across_methods_in_powers_of_ten": 1.6, "in_ωB97M-V": {"set_by": "the saddle", "ΔH_kJ_per_mol": 184, "log10_of_the_prefactor_of_exp(−ΔH/RT)_per_s": 13.1}}}, "species": [{"species": "ZnH(iPr)", "name": "hydrido(isopropyl)zinc", "formula": "C3H8Zn", "spin": "singlet", "starts_relaxed": {"by the learned potential": 24, "by DFT, until clearly higher": 1}, "in_PBE0-D3(BJ)": {"bonds_to_the_centre": [{"ligand": "H", "count": 1, "distances_Å": {"Zn–H": 1.531}, "bond_order": 0.53, "relaxed_force_constant_N_per_m": 214, "ligand's_intrinsic_charge_e": -0.52}, {"ligand": "iPr", "count": 1, "distances_Å": {"Zn–C": 1.952}, "bond_order": 0.49, "relaxed_force_constant_N_per_m": 210, "ligand's_intrinsic_charge_e": -0.55}], "angles_degrees": {"C–Zn–H": [180]}, "centre's_charge_e": {"intrinsic": 1.07, "Bader": 0.76}, "dipole_moment_D": 0.57, "highest_filled_level_eV": -6.77, "orbital_gap_eV": 6.29, "zero_point_energy_kJ_per_mol": 259.5, "entropy_at_298_K_J_per_mol_K": 327, "strongest_harmonic_infrared_bands_[cm⁻¹,km/mol]": [[489, 67], [1916, 292], [3006, 128], [3070, 65], [3100, 66]], "atoms_Å": "Zn 0.000 0.000 0.000; H -0.087 0.522 -1.436; C 0.557 0.422 2.811; C 0.117 -0.664 1.832; C 1.017 -1.891 1.944; H 0.581 0.039 3.838; H -0.109 1.289 2.804; H 1.565 0.785 2.587; H -0.902 -0.968 2.103; H 0.688 -2.714 1.305; H 2.051 -1.661 1.671; H 1.041 -2.269 2.974"}}, {"species": "ZnH2", "name": "zinc dihydride", "formula": "H2Zn", "spin": "singlet", "starts_relaxed": {"by the learned potential": 8, "by DFT, until clearly higher": 3}, "in_PBE0-D3(BJ)": {"bonds_to_the_centre": [{"ligand": "H", "count": 2, "distances_Å": {"Zn–H": 1.527}, "bond_order": 0.51, "relaxed_force_constant_N_per_m": 222, "ligand's_intrinsic_charge_e": -0.51}], "angles_degrees": {"H–Zn–H": [180]}, "centre's_charge_e": {"intrinsic": 1.02, "Bader": 0.73}, "dipole_moment_D": 0.0, "highest_filled_level_eV": -8.05, "orbital_gap_eV": 7.32, "zero_point_energy_kJ_per_mol": 31.2, "entropy_at_298_K_J_per_mol_K": 201, "strongest_harmonic_infrared_bands_[cm⁻¹,km/mol]": [[662, 300], [1944, 315]], "atoms_Å": "Zn 0.000 0.000 0.000; H 1.428 -0.131 0.524; H -1.428 0.131 -0.524"}}, {"species": "propene", "name": "propene", "formula": "C3H6", "smiles": "C=CC", "spin": "singlet"}], "run_times": ["search over shapes, conformers and spins, with the learned potential OrbMol-v2, 3 runs (3 to 12 atoms): 14 to 35 s each on 4 vCPUs (AMD EPYC).", "PBE0-D3(BJ) relaxations and vibrations, in the DFT code, 3 runs (3 to 12 atoms): 12 to 44 s each on 4 vCPUs (AMD EPYC).", "single points in four functionals, with PBE0's charges and bond orders, in the DFT code, 4 runs (3 to 12 atoms): 10 to 106 s each on 4 vCPUs (AMD EPYC).", "CCSD(T) in a triple-zeta basis, and MP2 in a quadruple-zeta one, in the DFT code, 2 runs (12 atoms): 40 to 49 s each on 16 vCPUs (AMD EPYC).", "CCSD(T) in a triple-zeta basis, and MP2 in a quadruple-zeta one, in the DFT code (3 atoms): 8 s on 4 vCPUs (AMD EPYC).", "CCSD(T) in a triple-zeta basis, and MP2 in a quadruple-zeta one, in the DFT code (9 atoms): 7 s on 8 vCPUs (AMD EPYC).", "search for the saddle point, with the learned potential OrbMol-v2 (12 atoms): 108 s on 4 vCPUs (AMD EPYC).", "PBE0-D3(BJ) saddle search and vibrations, in the DFT code (12 atoms): 269 s on 4 vCPUs (AMD EPYC)."]}